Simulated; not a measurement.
{"formula": "Ag2CdSiTe2Se2", "space_group": "C2", "property": "band gap", "method": {"name": "HSE06, without phonons or spin–orbit coupling, but for the values that name the coupling", "program": "dft", "known_error": "In our tests on 80 compounds of Cu or Ag, HSE06 missed the measured gap by 0.35 eV on average, and was usually too narrow."}, "notes": ["The change that spin–orbit coupling makes to the gap is from HSE06 made self-consistent with it."], "values": {"band_gap_eV": 1.33, "gap_type": "direct", "valence_top_at": "Γ", "conduction_bottom_at": "Γ", "least_direct_gap_eV": 1.33, "band_gap_with_spin_orbit_eV": 1.17, "least_direct_gap_with_spin_orbit_eV": 1.17}, "structure": {"cell": {"a": 13.541, "b": 6.044, "c": 6.004, "beta": 114.75}, "sites": [["Ag", "4c", 0.2487, 0, 0.2842], ["Cd", "2a", 0, 0.533, 0], ["Si", "2b", 0, 0.051, 0.5], ["Te", "4c", 0.1277, 0.8039, 0.8387], ["Se", "4c", 0.1102, 0.253, 0.3738]], "relaxed_in": "r²SCAN+rVV10", "starting_structure": "a calculated one from the Open Quantum Materials Database"}, "ground_state": {"method": "r²SCAN+rVV10", "program": "dft", "energy_above_hull_meV_per_atom": 60, "band_gap_eV": 0.81, "band_gap_with_spin_orbit_eV": 0.7, "magnetic_order": "none"}, "run_times": {"this_property": ["HSE06 single point with band energies, 2 runs (8 atoms): 14 s (16 k-points, bands at 1 k-point) and 38 s (75 k-points, bands at 2 k-points) on 16 vCPUs (AMD EPYC).", "HSE06+SOC single point with band energies (8 atoms, 16 k-points, bands at 1 k-point): 1.9 min on 16 vCPUs (AMD EPYC).", "Together these used 44 vCPU-minutes."]}}